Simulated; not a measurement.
{"formula": "C6I2F4", "space_group": "P2_1/c", "property": "effective masses", "method": {"name": "r²SCAN+rVV10 without spin–orbit coupling or phonons, as the bare bands' conductivity masses, averaged over each edge's carriers at 300 K", "program": "The DFT code and BoltzTraP2 26.3.1", "known_error": "We have no test on crystals of molecules, whose masses depend strongly on the functional, and whose real carriers often hop as small polarons."}, "notes": ["A carrier's mass is the harmonic mean over directions.", "The distance to the next band is the least at one k-point, among the states within 0.1 eV of the edge.", "Spin–orbit coupling on its heavy atoms can change the masses markedly.", "The remaining notes are on the crystal's structure and ground state.", "In a crystal of molecules, the gap in r²SCAN+rVV10 was typically 35 to 45% narrower than by G₀W₀ in our tests."], "values": {"electron_mass_mₑ": 1.1, "electron_masses_by_direction_mₑ": {"along [10−1]": 0.56, "along b": 2.2, "at 6° from [101]": 2.5}, "electron_density_of_states_mass_mₑ": 1.2, "effective_density_of_conduction_states_at_300_K_per_cm3": 3.1e+19, "conduction_bottom_at": "Γ", "distance_to_the_next_conduction_band_eV": 0.05, "hole_mass_mₑ": 2.6, "hole_masses_by_direction_mₑ": {"along b": 1.8, "at 16° from c": 2.7, "at 16° from the normal to the bc plane": 4.5}, "hole_density_of_states_mass_mₑ": 2.7, "effective_density_of_valence_states_at_300_K_per_cm3": 1.1e+20, "valence_top_at": "Γ", "distance_to_the_next_valence_band_eV": 0.13}, "structure": {"cell": {"a": 6.123, "b": 11.517, "c": 5.654, "beta": 95}, "sites": [["C", "4e", 0.08, 0.1013, 0.1056], ["C", "4e", 0.1156, 0.5555, 0.3282], ["C", "4e", 0.1937, 0.0465, 0.9358], ["I", "4e", 0.2818, 0.6359, 0.069], ["F", "4e", 0.1638, 0.1979, 0.2063], ["F", "4e", 0.3801, 0.0942, 0.877]], "relaxed_in": "r²SCAN+rVV10", "starting_structure": "a measured one from the Crystallography Open Database"}, "ground_state": {"method": "r²SCAN+rVV10", "program": "dft", "energy_above_hull_meV_per_atom": 348, "magnetic_order": "none"}, "run_times": {"this_property": ["r²SCAN+rVV10 single point with band energies, 6 runs (24 atoms, 24 k-points): from 9 s (bands at 52 k-points) to 25 s (bands at 320 k-points) on 16 vCPUs, summing to 1.8 min.", "BoltzTraP2, band interpolation and Boltzmann transport (24 atoms, 8 bands, 634 irreducible k-points): 21 s on 4 vCPUs (AMD EPYC).", "Together these used 30 vCPU-minutes."]}}